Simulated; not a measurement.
{"formula": "Tl2Y2Te3Se", "space_group": "P3m1", "property": "electric field gradients and quadrupole couplings", "method": {"name": "r²SCAN+rVV10", "program": "dft", "known_error": "In our tests on 74 crystals, 83 quadrupole couplings of various elements lay typically 10% from the measured ones, and within 25% four times in five, though small ones can be far off."}, "notes": ["The gradients are for atoms at rest. Vzz is the tensor's principal value of largest size. A site's number counts its element's sites in the structure's order.", "Spin–orbit coupling is left out, which can move the gradients at and beside Tl and Te. In our tests it moved some heavy elements' by next to nothing, and Bi's in Bi₂Se₃ by over half.", "We haven't compared a gradient at Tl1 and Tl2 with measurement, so the known error doesn't cover it.", "The remaining notes are on the crystal's structure and ground state.", "Without spin–orbit coupling, a narrow gap in r²SCAN+rVV10 of a compound of Sb, Te, Hg or Tl can be too wide as well as too narrow.", "With spin–orbit coupling a gap in r²SCAN+rVV10 is usually too narrow, so it needn't be nearer the real one than the gap without."], "structure": {"cell": {"a": 4.323, "c": 16.154}, "sites": [["Tl", "1a", 0, 0, 0], ["Tl", "1b", "1/3", "2/3", 0.4872], ["Y", "1c", "2/3", "1/3", 0.231], ["Y", "1c", "2/3", "1/3", 0.7451], ["Te", "1a", 0, 0, 0.3436], ["Te", "1a", 0, 0, 0.6352], ["Te", "1b", "1/3", "2/3", 0.8565], ["Se", "1b", "1/3", "2/3", 0.1401]], "relaxed_in": "r²SCAN+rVV10", "starting_structure": "a calculated one from the Open Quantum Materials Database"}, "values": {"sites": {"Tl1": {"Vzz_1e21_V_per_m2": -5.67, "asymmetry": 0.0}, "Tl2": {"Vzz_1e21_V_per_m2": -5.84, "asymmetry": 0.0}, "Y1": {"Vzz_1e21_V_per_m2": 1.09, "asymmetry": 0.0}, "Y2": {"Vzz_1e21_V_per_m2": -0.96, "asymmetry": 0.0}, "Te1": {"Vzz_1e21_V_per_m2": 3.78, "asymmetry": 0.0}, "Te2": {"Vzz_1e21_V_per_m2": 5.03, "asymmetry": 0.0}, "Te3": {"Vzz_1e21_V_per_m2": 4.6, "asymmetry": 0.0}, "Se": {"Vzz_1e21_V_per_m2": -0.112, "asymmetry": 0.0, "Vzz_axis": "along c"}}}, "ground_state": {"method": "r²SCAN+rVV10", "program": "dft", "energy_above_hull_meV_per_atom": 15, "magnetic_order": "none"}, "notes_on_the_results": {"notes": ["By Löwdin's projections, Se's p orbital along the axis of Vzz holds 1.56 electrons, and the two across it 1.58 each on average. These counts move charge from anions to cations, so they compare only between sites with like neighbours, and to about 0.03 electron. In our tests an imbalance of under 0.2 electron followed the gradient poorly."]}, "run_times": {"this_property": ["r²SCAN+rVV10 single point with electric field gradients (8 atoms, 225 k-points): 36 s on 4 vCPUs (Intel Xeon).", "r²SCAN+rVV10 single point (8 atoms, 225 k-points): 38 s on 4 vCPUs (Intel Xeon).", "Together these used 4.9 vCPU-minutes."]}}